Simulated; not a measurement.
{"formula": "Cs3K2P4", "space_group": "C2/m", "property": "refractive index and optical absorption", "method": {"name": "r²SCAN+rVV10 by independent particles, moved to HSE06's gap, without excitons, local fields, phonons or spin–orbit coupling", "program": "dft", "known_error": "We have no test on magnets, and in our tests on 54 other crystals with direct gaps over 1.2 eV, it missed the refractive index measured below the gap by 3% on average."}, "notes": ["In a magnet one shift for all transitions is crude, and those within an ion's own shell, which colour many such crystals, are missing. Local fields, which are strong in a molecule or a molecular ion, would lower the index most along its bonds, and can halve the birefringence.", "The onsets share the error of HSE06's gap. We have no test on such magnets, and in our tests on 44 magnetic insulators of 3d metals HSE06 missed the measured gap by 0.7 eV on average.", "The remaining notes are on the crystal's structure and ground state.", "r²SCAN+rVV10 can choose the wrong magnetic order, or give one to a crystal that really has none."], "caution": "Some of these results are doubtful; see the notes after them.", "values": {"refractive_index_at_long_wavelengths": 2.75, "electronic_permittivity": 7.56, "refractive_index_at_589_nm": 2.46, "refractive_index_at_589_nm_by_polarisation": {"at 4° from b": 2.28, "at 46° from c": 2.34, "at 22° from a": 2.73}, "birefringence_at_long_wavelengths": 0.746, "birefringence_at_589_nm": 0.458, "abbe_number": null, "onset_of_direct_absorption_at_1_per_μm_eV": 0.89, "onset_above_band_gap_eV": 0.3, "onset_of_direct_absorption_at_10_per_μm_eV": 0.9, "direct_absorption_at_589_nm_per_μm": 5.4, "efficiency_of_an_ideal_solar_cell_0.5_μm_thick_by_direct_absorption_percent": 15.5}, "structure": {"cell": {"a": 11.687, "b": 5.296, "c": 10.55, "beta": 114.65}, "sites": [["Cs", "2a", 0, 0, 0], ["Cs", "4i", 0.2427, 0, 0.8307], ["K", "4i", 0.1189, 0, 0.4196], ["P", "4i", 0.4166, 0, 0.3981], ["P", "4i", 0.4761, 0, 0.2278]], "relaxed_in": "r²SCAN+rVV10", "starting_structure": "a calculated one from the Open Quantum Materials Database"}, "ground_state": {"method": "r²SCAN+rVV10", "program": "dft", "energy_above_hull_meV_per_atom": 13, "magnetic_order": "antiferromagnetic"}, "notes_on_the_results": {"notes": ["Every transition is moved up by 0.42 eV, which makes the least direct gap 0.89 eV, as in HSE06. The band gap in HSE06 is 0.60 eV, and without phonons nothing is absorbed between the two.", "The transition across r²SCAN+rVV10's least direct gap is weak: its Kane energy 2|p|²/m is 0.10 eV, as a mean over polarisations. No transition at that point up to 3.0 eV higher has a mean Kane energy of 1 eV. But absorption is strong just above that gap, so the transition across the least direct gap doesn't describe the edge.", "Up to 8 eV, the mean ε₂, smoothed by 0.1 eV, has 5 peaks, of which the lowest in energy and the most prominent are 5.3 at 1.0 eV, 5.5 at 1.4 eV, 5.7 at 4.3 eV and 6.0 at 5.2 eV.", "Light of 589 nm lies above the direct gap, so the index there is the real part of a complex one, which we haven't tested and which can change fast with the wavelength. The mean index rises by 0.3334 from 656 to 486 nm, for an Abbe number of 4.4, which doesn't count, since the crystal absorbs at or near those wavelengths.", "Sunlight (AM1.5G) offers 62.3 mA/cm² above the band gap of 0.60 eV, of which a film 500 nm thick on a mirror, with no reflection at its front, absorbs 51.7 by direct transitions. With only the radiative loss of a perfect absorber with that gap, a film's efficiency would be 15.5%.", "The remaining notes are on the crystal's structure and ground state.", "In r²SCAN+rVV10, a gap as narrow as this crystal's is often half the real one, or less."]}, "run_times": {"this_property": ["HSE06 single point with band energies, 2 runs (18 atoms, 12 k-points, bands at 7 k-points, spin-polarised): 19 to 20 s each on 32 vCPUs (AMD EPYC).", "r²SCAN+rVV10 single point with independent-particle optics (18 atoms, 144 k-points, 72-point k-mesh for the optics, 167 bands, k·p interpolation between the k-points, spin-polarised): 2.3 min on 16 vCPUs (Intel Xeon).", "r²SCAN+rVV10 single point with independent-particle optics (18 atoms, 144 k-points, 1 k-point for the optics, 24 empty bands, spin-polarised): 2.0 min on 16 vCPUs (Intel Xeon).", "Together these used 89 vCPU-minutes."]}}